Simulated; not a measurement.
{"formula": "Zr3Sb", "space_group": "I-4", "property": "surface energy and work function", "of": {"face": "(1 0 1)", "terminations": ["ZrSb, with Zr at 0.23 Å beneath it as cut", "Sb, with Zr at 0.20 Å beneath it as cut"]}, "method": {"name": "r²SCAN on a slab", "program": "dft", "known_error": "In our r²SCAN tests, work functions were 0.2 eV too low on average and up to 0.7 (37 faces of 16 crystals), and five elements' mean surface energies within 21% of measurement; compounds' are untested."}, "notes": ["The surface stress is rough: in our test on one face of a metal, it went from 0.8 to 1.9 N/m with the mesh and the thickness.", "The cut breaks 19.3 Zr–Sb (2.90 to 3.07 Å) and 17.9 Zr–Zr (3.30 to 3.58 Å) bonds per nm², for the two new faces together.", "The slab's two sides differ, so its energy and stress are their means, and any pair of numbers is in the order of the terminations.", "The slab is bare and stoichiometric. A learned potential (PET-OMat) chose its cut and starting positions, from which r²SCAN relaxed it, with its middle held. A reconstruction may have been missed, and no other thickness was tried.", "The values leave out spin–orbit coupling."], "caution": "The crystal's structure or ground state is in some doubt; see the notes after the results.", "structure": {"cell": {"a": 11.403, "c": 5.71}, "sites": [["Zr", "8g", 0.0257, 0.1423, 0.2243], ["Zr", "8g", 0.0804, 0.6063, 0.039], ["Zr", "8g", 0.1835, 0.7158, 0.4881], ["Sb", "8g", 0.0362, 0.21, 0.7217]], "relaxed_in": "r²SCAN", "starting_structure": "a calculated one from the Materials Project", "slab": {"atoms": 32, "thickness_A": 10.2, "surface_cell": {"a": 8.55, "b": 8.55, "gamma": 83.6}}}, "values": {"mean_surface_energy_J_per_m2": 1.6, "work_function_eV": [3.85, 3.72], "mean_tensile_surface_stress_averaged_over_directions_N_per_m": 2.1, "outer_atoms_move_out_from_slab_middle_A": [{"Sb": 0.07, "Zr": -0.14}, {"Sb": 0.08}]}, "ground_state": {"method": "r²SCAN", "program": "dft", "energy_above_hull_meV_per_atom": 0, "magnetic_order": "none"}, "notes_on_the_results": {"notes": ["Another cut of this face gives 1.62 J/m², as the mean of its two sides.", "The remaining notes are on the crystal's structure and ground state.", "Only estimates put some other structures of this formula higher, so one may still be lower. They rest partly on a stored DFT result in the DFT code's r²SCAN+rVV10, shifted by a fit to the scale of the DFT code's r²SCAN, and partly on a structure that a learned potential relaxed, and DFT didn't."]}, "run_times": {"this_property": ["The learned potential PET-OMat, first guess at the structure, which DFT may not use (16 atoms): 12 s on 4 vCPUs (AMD EPYC).", "The learned potential PET-OMat, screening and relaxations of candidate slabs, 3 runs (at most 112 atoms): from 63 s (1 face) to 4.8 min (15 faces) on 16 vCPUs, summing to 7.1 min.", "r²SCAN relaxation in a fixed cell, 5 runs (32 atoms, cell with vacuum): from 70 s (28 k-points, 6 steps) to 2.0 min (25 k-points, 6 steps) on 16 vCPUs (AMD EPYC), summing to 8.0 min.", "r²SCAN single point, 8 runs: from 53 s (32 atoms, 50 k-points, cell with vacuum) to 1.8 min (16 atoms, 900 k-points) on 16 vCPUs (AMD EPYC), summing to 11 min.", "Together these used 6.9 vCPU-hours.", "These runs were for 5 cuts of its faces together."]}}